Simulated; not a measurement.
{"formula": "Ag2ScInO4", "space_group": "P-3m1", "property": "Seebeck coefficient against doping and temperature", "of": {"carriers": "electrons"}, "method": {"name": "Boltzmann equation at a constant relaxation time, on HSE06's bands with spin–orbit coupling, as our own script fitted them to its levels and r²SCAN's", "program": "The DFT code and BoltzTraP2 26.3.1", "known_error": "In our only tests with gaps over 1 eV in r²SCAN, on three oxides and TiCoSb, whose gaps reach 2.2 eV, it fell short of all 14 measured coefficients, typically by a third. Our checks add no k-points between the lines that a note describes, so a value can occasionally be off by several times what they show, above all where many bands cross near an edge, as in a supercell."}, "notes": ["Each mass is that of one parabolic band with as many electrons and the same conductivity or Seebeck coefficient.", "The values without an axis are for grains of all orientations side by side.", "While one sign of carrier conducts, the coefficient depends on how the relaxation time changes with energy, and not on its length. The second set of values has scattering in proportion to the density of states, which in doped crystals missed measurements by more, nearly always falling short, and sometimes had the wrong sign.", "The highest power factor is sought among the dopings of 10¹⁷ to 10²¹ per cm³ that give the coefficient the carriers' own sign, and leave the Fermi level within 0.5 eV of the gap.", "Doping only moves the Fermi level in the static crystal's bands, which is crude at 10²¹ per cm³. Phonon drag and polarons are left out, and whether the crystal can be so doped or so heated isn't calculated.", "The remaining notes are on the crystal's structure and ground state.", "r²SCAN puts Cu's and Ag's filled d levels too high, so such a compound's gap is typically 0.8 to 1.5 eV too narrow, and can close."], "caution": "Some of these results are doubtful; see the notes after them.", "structure": {"cell": {"a": 3.243, "c": 12.524}, "sites": [["Ag", "2d", "1/3", "2/3", 0.246], ["Sc", "1a", 0, 0, 0], ["In", "1b", 0, 0, 0.5], ["O", "2d", "1/3", "2/3", 0.0805], ["O", "2d", "1/3", "2/3", 0.4126]], "relaxed_in": "r²SCAN", "starting_structure": "a calculated one from the Open Quantum Materials Database"}, "values": {"net_doping_per_cm3": [1e+18, 1e+19, 1e+20, 1e+21], "seebeck_coefficient_microvolt_per_K": {"300 K": [-380, -191, -58, null], "600 K": [-470, -276, -108, null], "900 K": [-524, -327, -146, null]}, "seebeck_coefficient_with_scattering_by_density_of_states_microvolt_per_K": {"300 K": [-333, -149, -30, null], "600 K": [-418, -225, -65, null], "900 K": [-470, -274, -100, null]}, "seebeck_coefficient_by_axis_microvolt_per_K": {"a": {"300 K": [-381, -193, -62, null], "600 K": [-476, -282, -117, null], "900 K": [-533, -337, -157, null]}, "c": {"300 K": [-376, -188, -49, null], "600 K": [-458, -263, -87, null], "900 K": [-501, -304, -116, null]}}, "conductivity_over_relaxation_time_1e18_per_ohm_m_s": {"300 K": [0.066, 0.65, 5.9, null], "600 K": [0.062, 0.62, 5.6, null], "900 K": [0.058, 0.57, 5.3, null]}, "conductivity_over_relaxation_time_by_axis_1e18_per_ohm_m_s": {"a": {"300 K": [0.065, 0.65, 6.1, null], "600 K": [0.063, 0.63, 6.0, null], "900 K": [0.061, 0.61, 5.9, null]}, "c": {"300 K": [0.067, 0.66, 5.4, null], "600 K": [0.06, 0.59, 4.8, null], "900 K": [0.052, 0.51, 4.2, null]}}, "fermi_level_above_the_conduction_band_bottom_eV": {"300 K": [-0.05, 0.02, 0.18, null], "600 K": [-0.15, -0.03, 0.16, null], "900 K": [-0.28, -0.1, 0.14, null]}, "conductivity_mass_in_electron_masses": {"300 K": [0.43, 0.43, 0.48, null], "600 K": [0.45, 0.46, 0.5, null], "900 K": [0.49, 0.49, 0.53, null]}, "seebeck_mass_in_electron_masses": {"300 K": [0.41, 0.41, 0.43, null], "600 K": [0.42, 0.42, 0.43, null], "900 K": [0.42, 0.42, 0.42, null]}, "highest_power_factor_over_relaxation_time_1e10_W_per_m_K2_s": {"300 K": 2.6, "600 K": 6.9, "900 K": 11}, "doping_at_that_power_factor_per_cm3": {"300 K": 2e+19, "600 K": 6e+19, "900 K": 9e+19}, "seebeck_coefficient_at_that_power_factor_microvolt_per_K": {"300 K": -132, "600 K": -142, "900 K": -152}, "gap_of_these_bands_eV": 2.16}, "ground_state": {"method": "r²SCAN", "program": "dft", "energy_above_hull_meV_per_atom": 3, "magnetic_order": "none"}, "notes_on_the_results": {"notes": ["The bands are r²SCAN's, corrected by a fit to HSE06's own levels at 52 k-points. Near the edges the fit misses a point that is left out of it by about 1 meV, on average.", "The bands have a gap of 2.16 eV, against a gap of 1.25 eV in r²SCAN with spin–orbit coupling.", "The sums count the calculated bands' states within 1.2 eV of the band edges, with BoltzTraP2's limit on the Fermi function's argument (fd._FD_XMAX) set to 60. For the second set, our script finds the mean squared velocity at each energy in bins of 0.005 meV, on up to eight randomly shifted k-meshes.", "BoltzTraP2 interpolated the bands from 696 k-points that symmetry leaves distinct, and misses further points near the edges by about 1 meV. The crystal's lattice planes lie up to 12.5 Å apart, so each k-point near a band edge was put on a line of 12 across the zone, at right angles to those planes. As a check, the sums were repeated with lines of half as many, and with a Fourier series that is smoother from one line to the next, each time with other random shifts. That changes the given tables of Seebeck coefficients and conductivities by 1% or less, with a coefficient's size taken as at least 86 μV/K and at most 500.", "A null Seebeck coefficient at one doping is where the Fermi level would lie over 0.5 eV beyond the gap, which wasn't calculated."]}, "run_times": {"this_property": ["r²SCAN+SOC single point with band energies, 4 runs (8 atoms, 98 k-points): from 4 s (bands at 50 k-points) to 15 s (bands at 93 k-points) on 16 vCPUs, summing to 35 s.", "r²SCAN+SOC single point with band energies, 2 runs (8 atoms, 98 k-points, bands at 7 k-points): 13 to 18 s each on 4 vCPUs (Intel Xeon).", "Gaussian-process model of a hybrid's correction to the bands, 3 runs: 1 to 2 s each on 4 vCPUs (AMD EPYC), summing to 5 s.", "HSE06+SOC single point with band energies, 2 runs (8 atoms, 36 k-points, light settings): 31 s (bands at 25 k-points) and 91 s (bands at 20 k-points) on 16 vCPUs.", "r²SCAN+SOC single point with band energies, 2 runs (8 atoms, 98 k-points, bands at 166 k-points): 12 to 17 s each on 16 vCPUs (Intel Xeon).", "BoltzTraP2, band interpolation and Boltzmann transport, 3 runs (8 atoms, 5 bands): from 18 s (546 irreducible k-points) to 19 s (696 irreducible k-points) on 4 vCPUs (AMD EPYC), summing to 55 s.", "Together these used 56 vCPU-minutes."]}}